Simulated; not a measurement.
{"formula": "K3NaTl2Cl6", "space_group": "C2/m", "property": "orbital make-up of the electronic states", "method": {"name": "r²SCAN+rVV10, with Löwdin's projections of the states", "program": "our DFT code", "known_error": "In our tests on 61 crystals, our DFT code and VASP agreed within 0.05 eV on a centre and 1 point on a share nine times in ten, but another choice of orbitals often changes a share by 10 to 60% of itself, and typically moves a centre by 0.1 eV, or by 0.3 for an early metal's d and 0.7 for a metal's p."}, "notes": ["Our DFT code projects the states on free atoms' orbitals, made orthogonal by Löwdin's method, and our own script averages over energy, so counts and shares are approximate.", "A shell's centre is the mean energy of the middle 80% of its filled states, over all its element's atoms, and its marks are the means around their 10% and 90% points. Its count includes its share of the bonds, so a formally empty shell has one too.", "Energies are from the valence-band top, and states are counted down to −17 eV. A shell may have gaps between its marks, so its centre is a mean and needn't be a level. Weight in a distant band can pull a mark far out, and the centre too.", "The shares of the highest filled and the lowest empty state are means over any states that are degenerate with them. Those within 0.3 eV can differ, since a flatter band nearby can outweigh that state.", "The rest of the states lies in shells that aren't named, such as most elements' outer s, or in no orbital, as between the atoms. Most metals' empty p shells aren't projected on, so their neighbours' counts and shares take in part of that weight.", "These states are calculated without spin–orbit coupling, which would split Tl 6p.", "The remaining notes are on the crystal's structure and ground state.", "Without spin–orbit coupling, the gap in r²SCAN+rVV10 of a halide of Tl or Pb is typically about 10% too narrow.", "With spin–orbit coupling a gap in r²SCAN+rVV10 is usually too narrow, so it needn't be nearer the real one than the gap without."], "values": {"filled_shells": {"K 3p": {"electrons_per_atom": 6.0, "centre_eV": -11.89, "lower_mark_eV": -12.0, "upper_mark_eV": -11.8}, "Tl 6s": {"electrons_per_atom": 1.9, "centre_eV": -2.89, "lower_mark_eV": -4.1, "upper_mark_eV": -0.1}, "Tl 6p": {"electrons_per_atom": 0.8, "centre_eV": null, "lower_mark_eV": null, "upper_mark_eV": -1.6}, "Cl 3p": {"electrons_per_atom": 5.7, "centre_eV": -1.59, "lower_mark_eV": -2.4, "upper_mark_eV": -0.8}}, "shares_within_0.3_eV_of_the_valence_band_top_percent": {"Cl 3p": 65, "Tl 6s": 32, "the rest": 3}, "shares_within_0.3_eV_of_the_conduction_band_bottom_percent": {"Tl 6p": 63, "Cl 3p": 6, "the rest": 31}, "shares_of_the_highest_filled_state_percent": {"Cl 3p": 68, "Tl 6s": 31, "the rest": 2}, "shares_of_the_lowest_empty_state_percent": {"Tl 6p": 59, "Cl 3p": 5, "the rest": 36}}, "structure": {"cell": {"a": 7.636, "b": 13.194, "c": 7.496, "beta": 109.92}, "sites": [["K", "2a", 0, 0, 0], ["K", "4g", 0, 0.3271, 0], ["Na", "2d", 0, 0.5, 0.5], ["Tl", "4h", 0, 0.1645, 0.5], ["Cl", "4i", 0.2742, 0, 0.7468], ["Cl", "8j", 0.2367, 0.3448, 0.7457]], "relaxed_in": "r²SCAN+rVV10", "starting_structure": "a calculated one from the Alexandria database"}, "ground_state": {"method": "r²SCAN+rVV10", "program": "our DFT code", "energy_above_hull_meV_per_atom": 32, "magnetic_order": "none"}, "notes_on_the_results": {"notes": ["Part of Tl 6p lies far down, among the s bands, which pull its lower mark down to −13.9 eV, and can pull its centre too, which comes out at −4.16 eV, so neither is given as a value.", "The highest energy at which K 3p holds most of the states is −11.73 eV, and the next band begins 2.25 eV above that."]}, "run_times": {"this_property": ["Our DFT code, r²SCAN+rVV10 single point with density of states (12 atoms, 4×4×4 k-mesh, 648-point k-mesh for the density of states): 55 s on 16 vCPUs (Intel Xeon)."]}}